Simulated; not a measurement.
{"step": "Pt(MeCp)(CH3)* → Pt(MeCp)* + CH3*", "abbreviations": {"MeCp": "methylcyclopentadienyl, C6H7"}, "face": "PtSi(011)", "about": "Part of a network of reactions for the thermal atomic layer deposition of PtSi on itself. The slab was cut from the crystal at rev-vdW-DF2's lattice (a = 5.657, b = 3.626, c = 5.967 Å), and is 8.2 Å thick, with its lowest 50% of atoms held and Si outermost. In rev-vdW-DF2 it had the lowest surface energy of 37 endings of 9 low-index faces that aren't polar, each in its smallest cell, at chemical potentials midway between those of the film's equilibria with its two neighbouring solids. In rev-vdW-DF2's tests of this slab with Cl, CO and an adatom, a finer k-mesh than the energies' moved an energy of adsorption by up to 0.02 eV (1.4%), and more held layers by 0.11 eV (9.7%), where the percentages are of those energies' mean size.", "method": "Plane-wave PAW DFT in our DFT code. rev-vdW-DF2 made the structures and vibrations, from starts that learned potentials proposed, and r²SCAN+rVV10, optB88-vdW and RPBE are single points on those structures. optB88-vdW is close kin to rev-vdW-DF2, so their agreement shows little, and RPBE has no dispersion, so it binds large fragments too weakly. A star marks what is adsorbed. Each fragment is alone in its cell on a clean face, where a film that grows is crowded and rough. Energies are electronic, with no zero-point energy unless they say so. The slab is Pt48Si48, with its lowest 48 atoms held, in a cell of 1.58 nm² by 27.5 Å, with a dipole correction. Its k-mesh is 2×2 shifted for structures and 2×2 shifted for energies, which are extrapolated from a Gaussian smearing of 0.2 eV. Each energy had a search for lower electronic states. rev-vdW-DF2's also tested for a magnet, and the other methods have spin only where it found one. Wavenumbers are with the slab held still, so by the reduced mass the stretch of a bond to one of its atoms is too low, by up to about half where that atom is much the lighter. Reactants and products are each at their lowest found, and apart, from runs that aren't among those timed here. Atoms count as bonded within 1.22 times the sum of their covalent radii plus 0.1 Å, and hollows of different stacking aren't told apart.", "search": "The learned potential PET-MAD began 18 scans and 40 guesses with the bonds half made, and refined the lowest, which it also tried at 24 other places. Another learned potential climbed from 32 copies of the lowest tops. DFT tried 2 of the lowest paths, and a lower one may exist. Moves between sites and conformers are taken to be faster than the step. One calculator jumped between all these structures, which is the likely cause of any warning on its trajectory's energy.", "known_errors": ["Against 15 barriers of small molecules on Ru, Rh, Ir and NiAl, derived from measurements (three are those of functionals that match molecular beams, one of them RPBE), the mean absolute error was 0.41 eV (46% of the mean size) in rev-vdW-DF2, 0.50 (55%) in r²SCAN+rVV10, 0.35 (39%) in optB88-vdW and 0.16 (18%) in RPBE. On average rev-vdW-DF2 put the 7 from the gas 0.56 eV (77%) too low, the 5 splittings on the surface 0.29 eV (31%) too low and the 3 recombinations 0.28 eV (22%) too high. In rev-vdW-DF2, 29 differences between them of over 0.2 eV (0.87 on average) were 58% off, and 86% had the right sign. So rev-vdW-DF2 missed our pass mark (0.2 eV and 25%, with differences under 50% off and 85% right in sign). RPBE met it. Trends between faces are barely tested. No measured case had a halogen, a precursor or a large ligand, or was on Mo or a silicide.", "In all 26 whole reactions that were checked against tabulated enthalpies (of metal halides, carbonyls and RuO₄), all four methods put the way from the gaseous precursor to the film too far uphill, by a mean 1.6 to 1.9 eV a molecule (47% to 57% of the mean size). Their spread doesn't show this error, and how it's shared among the steps is unknown.", "A random 162 steps were searched again on PET-MAD alone, about three times as hard and from another seed. In rev-vdW-DF2 its top was over 0.1 eV lower (about 14% of a typical barrier) in 24, and that much higher in 11. Only 10 of the lower ones were converged saddles that lead to the products, and those were at most 0.5 eV lower.", "As a test of the program alone, VASP made r²SCAN+rVV10 single points on the same structures for 1099 steps of smaller fragments without spin. Its barriers differed from our DFT code's by a mean 0.004 eV (0.6% of their mean size), and by at most 0.03."], "outcome": "The top is a saddle that was converged on DFT's forces, with a negative curvature along its mode. DFT relaxations from its two sides gave the structures before and after it. Those could stop at 0.05 eV/Å, so either may be a shelf and no true minimum.", "top_above_the_reactants_eV": {"rev-vdW-DF2": 0.19, "r²SCAN+rVV10": 0.14, "optB88-vdW": 0.23, "RPBE": 0.19, "range": "0.09 eV, 48% of their mean size (0.09 eV without RPBE)"}, "reaction_energy_eV": {"rev-vdW-DF2": -1.2, "r²SCAN+rVV10": -1.41, "optB88-vdW": -1.13, "RPBE": -1.18, "range": "0.28 eV, 23% of their mean size (0.28 eV without RPBE)", "signs": "agree"}, "rates": {"about": "By transition-state theory, at kT/h over the highest in free energy of the top and the two sides, with no tunnelling, diffusion or count of equivalent paths. Where two fragments meet, a constant is per site, and is to be multiplied by both coverages. The adsorbate's atoms vibrate harmonically on a rigid slab, with imaginary modes and those under 50 cm⁻¹ raised to that, which understates the entropy of what is loosely bound.", "°C": [200, 300, 400], "forward": {"rev-vdW-DF2_zero_point_change_to_the_top_eV": -0.04, "rev-vdW-DF2_prefactor_over_the_top_at_300_°C_per_s": "6.2e+12", "log10_rate_constant_per_s": {"rev-vdW-DF2": [11.1, 11.5, 11.7], "r²SCAN+rVV10": [11.6, 11.9, 12.0], "optB88-vdW": [10.7, 11.1, 11.4], "RPBE": [11.1, 11.5, 11.7], "range": [0.9, 0.8, 0.6], "range_without_RPBE": [0.9, 0.8, 0.6]}}, "backward": {"rev-vdW-DF2_zero_point_change_to_the_top_eV": -0.01, "rev-vdW-DF2_prefactor_over_the_top_at_300_°C_per_s": "3.8e+12", "log10_rate_constant_per_s": {"rev-vdW-DF2": [-2.0, 0.5, 2.3], "r²SCAN+rVV10": [-3.8, -0.9, 1.1], "optB88-vdW": [-1.8, 0.7, 2.5], "RPBE": [-1.9, 0.7, 2.4], "range": [2.0, 1.6, 1.4], "range_without_RPBE": [2.0, 1.6, 1.4]}}}, "in_rev-vdW-DF2": {"apart": {"Pt(MeCp)(CH3)*": "Pt to 2 Pt and 1 Si; C to 1 Si", "Pt(MeCp)*": "Pt to 4 Pt and 2 Si; C to 1 Si", "CH3*": "C to 1 Si"}, "along_the_path": {"before": {"eV_against_the_top_on_the_structures_mesh": -0.19, "parting_Pt1–C2_Å": 2.08, "bonded": "Pt to 2 Pt and 1 Si; C to 1 Si"}, "top": {"eV_against_the_top_on_the_structures_mesh": 0.0, "parting_Pt1–C2_Å": 2.2, "bonded": "Pt to 2 Pt and 2 Si; C to 1 Si (×2)"}, "after": {"eV_against_the_top_on_the_structures_mesh": -0.74, "parting_Pt1–C2_Å": 3.47, "bonded": "Pt to 4 Pt and 2 Si; C to 1 Si (×2)"}}, "at_the_top": {"bonds_to_the_slab_Å": {"Pt1–Si(s)": [2.31, 2.88], "Pt1–Pt(s)": [2.85, 3.05], "C2–Si(s)": [2.35], "C15–Si(s)": [1.95]}, "own_bonds_Å": {"Pt1–C2": 2.2, "C6–C10": 1.49, "Pt1–C11": 2.25, "C10–C11": 1.47, "Pt1–C13": 2.47, "C11–C13": 1.41, "C13–C15": 1.51, "C10–C17": 1.36, "C15–C17": 1.49}, "bader_charge_e": -1.03, "bader_charges_e": {"Pt1": -0.31, "C2": -0.26, "C6": 0.03, "C10": -0.01, "C11": -0.07, "C13": -0.09, "C15": -0.57, "C17": -0.06}, "work_function_eV": {"clean": 5.07, "with_it": 4.38}, "d_band_centre_of_the_bonded_atoms_when_clean_eV": -3.4, "largest_move_of_a_slab_atom_Å": 0.1, "wavenumbers_cm-1": "30i 34 59 73 90 94 118 132 160 180 224 253 287 335 358 401 595 616 649 704 722 760 785 807 868 905 944 963 963 1004 1018 1054 1172 1194 1201 1225 1327 1364 1373 1391 1400 1424 1433 1569 2858 2924 2952 2972 2973 3023 3055 3078 3104 3121", "structure_Å": "Pt1 0.00 0.00 0.96; C2 -1.61 0.73 2.26; H3 -1.93 -0.16 2.81; H4 -1.06 1.44 2.89; H5 -2.54 1.26 1.98; C6 -0.58 -3.12 3.37; H7 -0.43 -4.21 3.43; H8 -0.88 -2.76 4.37; H9 -1.43 -2.94 2.69; C10 0.64 -2.42 2.88; C11 0.77 -0.96 2.84; H12 0.29 -0.32 3.58; C13 2.01 -0.64 2.24; H14 2.54 0.30 2.35; C15 2.72 -1.93 1.90; H16 3.74 -1.97 2.32; C17 1.78 -2.98 2.40; H18 1.99 -4.04 2.33; Si(s) -0.17 -0.20 -1.91; Pt(s) 0.04 2.15 -1.20; Pt(s) 2.12 0.09 -0.94; Si(s) -1.87 0.89 -0.07; Si(s) 2.89 -2.05 -0.03"}}, "run_times": ["a search for a fragment's poses with the learned potential PET-MAD (114 atoms): 1,036 s on 16 vCPUs (AMD EPYC).", "a search for a step's saddles with the learned potential PET-MAD (114 atoms): 2,780 s on 16 vCPUs (Intel Xeon).", "rev-vdW-DF2 search for a saddle and its ends in our DFT code, with the learned potential PET-MAD choosing the steps, 2 runs (114 atoms): 817 to 2,458 s each on 16 vCPUs (AMD EPYC, Intel Xeon).", "rev-vdW-DF2 relaxation of a slab in our DFT code (96 atoms): 43 s on 16 vCPUs (AMD EPYC).", "rev-vdW-DF2 single point on a slab in our DFT code, with a search for lower electronic states, 3 runs (96 to 114 atoms): 36 to 480 s each on 16 vCPUs (AMD EPYC, Intel Xeon).", "r²SCAN+rVV10 single point on a slab in our DFT code, with a search for lower electronic states, 2 runs (96 to 114 atoms): 139 to 282 s each on 16 vCPUs (AMD EPYC).", "optB88-vdW single point on a slab in our DFT code, with a search for lower electronic states, 2 runs (96 to 114 atoms): 39 to 90 s each on 16 vCPUs (AMD EPYC).", "RPBE single point on a slab in our DFT code, with a search for lower electronic states, 2 runs (96 to 114 atoms): 25 to 48 s each on 16 vCPUs (AMD EPYC).", "searches for saddles and their ends with a learned potential, and not DFT (114 atoms): 24 s on one shared H100.", "rev-vdW-DF2 force constants of an adsorbate by finite differences in our DFT code, 3 runs (114 atoms): 821 to 954 s each on 16 vCPUs (AMD EPYC)."]}